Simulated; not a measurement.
{"formula": "Rb3Pr2SmO6", "space_group": "C2/m", "property": "relaxed structure and formation energy", "method": {"name": "r²SCAN", "program": "our DFT code", "known_error": "On compounds of trivalent lanthanides with 4f in the core in our tests, it missed measured volumes by 1.5% and five formation enthalpies by 0.1 eV per atom on average. Its competing phases and elements may have used any of our builds. Put on one zero, their energies agreed within 0.13 meV per atom in nine of ten, but about one magnetic run in fifty ended in another state."}, "notes": ["A learned potential took the relaxation's first steps, and DFT finished it. No distortion of lower symmetry was looked for, except any that an order of spins or orbitals brings, so the crystal may be unstable against one.", "The hull is built from a list of measured and predicted phases of these elements, in the same method. Most of those were relaxed by a learned potential and then loosely by DFT, which in a few left the potential's cell as it was.", "A label such as Rb1 counts that element's sites, in the structure's order.", "The formation energy is relative to bcc Rb, double hcp Pr, rhombohedral Sm and O₂ molecules.", "Our list of phases has no other structure of this formula, so none was compared.", "Pr and Sm are calculated as trivalent, with their 4f electrons held in the core, so those moments and levels are left out. Their PAW files are pslibrary's, regenerated with an added f projector that was set by agreement with VASP.", "The gap in r²SCAN is usually too narrow, unless a real 4f level lies inside it."], "values": {"formation_energy_eV_per_atom": -2.781, "energy_above_hull_meV_per_atom": 2, "band_gap_eV": 3.83, "gap_is_direct": false, "least_direct_gap_eV": 3.87, "density_g_per_cm3": 5.73, "volume_Å3_per_atom": 18.93, "magnetic_order_without_4f_moments": "none", "dimensions_of_bonding": 3, "is_polar": false, "nearest_neighbours_Å": {"Sm–O": 2.39, "Pr–O": 2.44, "Rb–O": 2.94}, "neighbours": {"Rb1": "6 O (4 at 2.95 and 2 at 2.99 Å) [RbO₆ octahedron, angles 75 to 105°]", "Rb2": "6 O (2 at 2.94, 2 at 2.95 and 2 at 3.00 Å) [RbO₆ octahedron, angles 75 to 105°]", "Pr": "6 O at 2.44 Å [PrO₆ octahedron, angles 81 to 98°]", "Sm": "6 O at 2.39 Å [SmO₆ octahedron, angles 83 to 97°]", "O1": "1 Sm at 2.39 Å, 2 Pr at 2.44 Å and 3 Rb (2 at 2.94 and 1 at 2.99 Å)", "O2": "1 Sm at 2.39 Å, 2 Pr at 2.44 Å and 3 Rb (2 at 2.95 and 1 at 3.00 Å)"}, "shortest_distances_of_other_pairs_Å": {"Rb–Rb": 3.63, "Pr–Pr": 3.65, "Pr–Sm": 3.65, "Rb–Sm": 3.89, "Rb–Pr": 3.9}, "lowest_mixture_of_other_formulas": [{"formula": "RbPrO2", "space_group": "R-3m", "share_of_atoms": 0.667, "formation_energy_eV_per_atom": -2.744, "structure_is_from": "the Materials Project"}, {"formula": "RbSmO2", "space_group": "R-3m", "share_of_atoms": 0.333, "formation_energy_eV_per_atom": -2.862, "structure_is_from": "the Materials Project"}], "energy_above_that_mixture_meV_per_atom": 2}, "structure": {"cell": {"a": 6.323, "b": 10.952, "c": 6.892, "beta": 107.8}, "sites": [["Rb", "2a", 0, 0, 0], ["Rb", "4g", 0, 0.3343, 0], ["Pr", "4h", 0, 0.1667, 0.5], ["Sm", "2d", 0, 0.5, 0.5], ["O", "4i", 0.2342, 0, 0.6826], ["O", "8j", 0.2241, 0.3367, 0.6826]], "relaxed_in": "r²SCAN", "before_relaxation": {"source": "a calculated one from the Alexandria database", "space_group": "C2/m", "cell": {"a": 6.364, "b": 11.023, "c": 6.946, "beta": 107.78}, "sites": [["Rb", "2a", 0, 0, 0], ["Rb", "4g", 0, 0.3341, 0], ["Pr", "4h", 0, 0.1667, 0.5], ["Sm", "2d", 0, 0.5, 0.5], ["O", "4i", 0.2326, 0, 0.6809], ["O", "8j", 0.2242, 0.3362, 0.681]]}}, "notes_on_the_results": {"notes": ["Through its 6 O, Pr shares edges with 3 Pr and 3 Sm. Through its 6 O, Sm shares edges with 6 Pr. That count leaves out Rb.", "Holding 4f in the core leaves false steps in formation energy from one lanthanide to the next. In our tests against measurement, and relative to La₂O₃, the sesquioxides in plain r²SCAN are bound too weakly by 0.4 eV for each Pr, 0.25 for Nd and 0.1 for Sm, and too strongly by up to 0.1 for Tb to Er and 0.2 for Tm. Gd's and Lu's, with 4f in the valence, are 0.15 and 0.2 too weak on that scale. The steps are smaller in alloys. The energy above the hull mostly cancels these steps. A frozen 4f shell overstates the lanthanides' contraction. In our r²SCAN tests against measured cells, insulators' volumes were typically 2% too large with Pr or Nd and 1 to 2% too small with Dy to Tm, against 0.5% too large with Y, La or Lu. Pr's filled 4f level can really lie above the anions' bands, and narrow the gap greatly. Pr₂O₃'s measured optical gap is 3.9 eV (quoted by Boust et al., arXiv:2110.00400), while in our test HSE06 gave 5.3 with Pr's 4f shell frozen. Sm's empty 4f level may really lie below the conduction band, and narrow the gap.", "No moments survive from a start with parallel spins.", "The band gap is indirect, from Γ to the zone-boundary point k = (0, 1, 0). The least direct gap lies at the zone-boundary point k = (0, 1, 0). Here k is in the reciprocal axes of the conventional cell."]}, "run_times": {"relaxation_and_ground_state": ["The learned potential PET-OMat, first guess at the structure, which DFT may not use (12 atoms): 13 s on 4 vCPUs (AMD EPYC).", "Our DFT code, r²SCAN single point, 2 runs (12 atoms): 22 s (45 k-points, spin-polarised) and 29 s (180 k-points) on 4 vCPUs (Intel Xeon).", "Our DFT code, r²SCAN relaxation (12 atoms, 45 k-points, 6 steps): 22 s on 4 vCPUs (Intel Xeon).", "Our DFT code, r²SCAN single point with band energies (12 atoms, 45 k-points, bands at 97 k-points): 13 s on 16 vCPUs (Intel Xeon).", "Our DFT code, r²SCAN single point with band energies, 2 runs (12 atoms, 45 k-points): 19 s (bands at 30 k-points) and 21 s (bands at 41 k-points) on 4 vCPUs (Intel Xeon).", "Together these used 12 vCPU-minutes."]}}